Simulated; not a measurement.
{"formula": "CaWO4", "space_group": "P2/c", "property": "dielectric response", "method": {"name": "r²SCAN perturbation theory, at 0 K", "program": "dft", "known_error": "In our tests against measurements, in r²SCAN, electronic permittivities under 5, in transition metals' compounds, were typically 10% off (4 crystals), and static ones under 20 were 4% off (85, mostly measured at room temperature)."}, "notes": ["The indices and the reflectance, at normal incidence, hold well below the gap and above the vibrations, and the polarisability is by Clausius and Mossotti's relation. A single permittivity is a mean over directions, and the single index and the reflectance follow from the mean electronic permittivity. The principal indices are listed lowest first, and the birefringence is their spread.", "Tensors have x along a and y in the plane of a and b, and a Born tensor is that of the atom at its site's listed position, with a row for each direction of the field. An element's sites are numbered in the structure's order.", "The listed frequencies are harmonic, at Γ and transverse, with each degenerate set given once. Stability away from Γ wasn't calculated.", "The values leave out spin–orbit coupling.", "The remaining notes are on the crystal's structure and ground state.", "In a wide-gap oxide of Ti, V, Nb, Ta, Mo or W, the gap in r²SCAN is typically 0 to 15% below the measured edge of absorption, by our tests."], "caution": "The crystal's structure or ground state is in some doubt; see the notes after the results.", "values": {"static_permittivity": 13.7, "electronic_permittivity": 3.91, "ionic_permittivity": 9.77, "refractive_index": 1.98, "principal_refractive_indices": [1.948, 1.95, 2.03], "birefringence": 0.082, "reflectance_below_the_gap": 0.108, "electronic_polarisability_Å3_per_formula_unit": 8.96, "static_permittivity_tensor": [[17.7, 0, 2.9], [0, 10.6, 0], [2.9, 0, 12.8]], "electronic_permittivity_tensor": [[3.8, 0, 0.01], [0, 3.8, 0], [0.01, 0, 4.12]], "born_charges_e": [{"site": "Ca", "mean": 2.81, "tensor": [[3.4, 0, 0.11], [0, 2.45, 0], [0.03, 0, 2.59]]}, {"site": "W", "mean": 5.42, "tensor": [[4.68, 0, -0.04], [0, 5.39, 0], [0.24, 0, 6.21]]}, {"site": "O1", "mean": -1.96, "tensor": [[-2.08, -0.96, -0.72], [-1.2, -2.18, -0.55], [-0.91, -0.45, -1.62]]}, {"site": "O2", "mean": -2.16, "tensor": [[-1.96, -0.06, 0.69], [-0.07, -1.74, -0.77], [0.78, -0.91, -2.78]]}], "infrared_active_frequencies_cm-1": [89, 156, 214, 247, 266, 295, 309, 343, 389, 423, 486, 582, 683, 803, 883], "permittivity_that_each_adds": [3.24, 1.01, 0.74, 0.2, 0.09, 0.71, 1.27, 0.13, 0.63, 0.18, 0.05, 0.85, 0.27, 0.33, 0.07], "other_optical_frequencies_cm-1": [80, 89, 115, 178, 197, 206, 226, 274, 281, 313, 369, 415, 522, 544, 688, 714, 796, 911], "highest_polar_longitudinal_frequency_cm-1": 926}, "measured": ["Measured on CaWO4 (I41/a): electronic permittivity 3.4 (in the basal plane).", "Measured on CaWO4 (scheelite, I41/a): electronic permittivity 3.75 (along c).", "Measured on CaWO4 (I41/a): highest zone-centre phonon 910 cm⁻¹ (spontaneous Raman).", "Measured on CaWO4 (I41/a): highest zone-centre phonon 911 cm⁻¹ (room-temperature Raman scattering).", "Measured on CaWO4 (scheelite, I41/a): refractive index 1.93 (single crystal, at 589 nm, mean of the principal indices).", "Measured on CaWO4 (scheelite, I41/a): refractive index 1.918 (at 589 nm).", "Measured on CaWO4 (scheelite, I41/a): size of the birefringence 0.016 (at 589 nm, natural).", "Measured on CaWO4 (scheelite, I41/a): size of the birefringence 0.017 (single crystal, natural gem mineral).", "Measured on CaWO4 (I41/a): static permittivity 10 (ceramic, microwave frequency).", "Measured on CaWO4 (I41/a): static permittivity 10.7 (powder, microwave permittivity measurement).", "Measured on CaWO4 (I41/a): static permittivity 10 (ceramic, microwave frequency, sintered 1150 C)."], "structure": {"cell": {"a": 5.161, "b": 5.713, "c": 5.189, "beta": 94.28}, "sites": [["Ca", "2e", 0, 0.2209, 0.25], ["W", "2f", 0.5, 0.6844, 0.25], ["O", "4g", 0.2647, 0.1157, 0.6121], ["O", "4g", 0.2901, 0.4169, 0.0164]], "relaxed_in": "r²SCAN", "starting_structure": "a guess, made by putting other elements into another crystal's structure, and relaxing or resizing it with learned potentials"}, "ground_state": {"method": "r²SCAN", "program": "dft", "energy_above_hull_meV_per_atom": 33, "magnetic_order": "none"}, "notes_on_the_results": {"notes": ["Of the 9.77 that the ions add to the mean permittivity, 3.24 comes from the vibration at 89 cm⁻¹ (kinetic energy 68% O and 30% Ca), 1.27 from that at 309 cm⁻¹ (54% O and 44% Ca) and 1.01 from that at 156 cm⁻¹ (82% Ca and 13% W). The polar vibrations' mean frequency, weighted by what each adds and taken over inverse squares, is 140 cm⁻¹.", "The lowest optical vibration's kinetic energy is 87% W, and the highest one's 96% O.", "The structure's symmetry forbids piezoelectricity.", "The remaining notes are on the crystal's structure and ground state.", "The crystal lies 33 meV per atom above another structure of this formula, a measured one (COD 9009627) in space group I4_1/a."]}, "run_times": {"this_property": ["r²SCAN DFPT Γ-point phonons, permittivity and Born charges with their ground state (12 atoms, 60 k-points, further k-points of its own for the field's response): 20 s on 16 vCPUs (AMD EPYC)."]}}